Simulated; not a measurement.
{"series": "A free film of a compound in the phase rock salt (Fm-3m) with (100) faces, 5 layers of cations thick, at its crystal's own lattice, bare", "what_changes": "the compound", "about": "These values are gathered from the members' own records, and the series may have further members that aren't given here. A pair of members is compared in the methods that have both. The methods disagree on it if two put it in opposite orders, each by more than any stated margin, and it's otherwise too close to tell if one is within that margin. Signs are counted likewise. A percentage is null where the mean size is within the margin. Agreement between methods doesn't show that they're right.", "quantities": [{"quantity": "the mean surface energy of its two faces, in J/m²", "methods_and_checks": ["Single points, in VASP unless another code is named, on r²SCAN+rVV10 structures that the learned potential PET-MAD searched, at 0 K with static nuclei. One-shot HSE06 is HSE06's energy and levels on r²SCAN+rVV10's orbitals, without self-consistency. r²SCAN+rVV10's bare surface energies, as means over Wulff shapes, against 17 measured on oxides, nearly all by calorimetry on powders: 28% off on average (our mark is 25%), and 7 are too large in size; the changes between them are 79% off (mark 50%), and 37 of 49 go the right way. This missed our marks. The measurements disagree too: monoclinic ZrO2 has 3.45 J/m² by its heat of solution (Radha et al., 2009), and 1.93 by that of adsorbing water (Drazin and Castro, 2015). r²SCAN+rVV10's shifts of the outer atoms, against 18 from diffraction on TiO2, Al2O3, MgO and ZnO: 64% off on average (our mark is 40%), and 12 are too large in size; 16 of 18 have the right sign. This missed our marks. A search with twice the effort, from another seed, found a lower form, by over 0.02 J/m², in 0 of 40 bare films that keep their phase. The largest gain was 0.00 J/m², or 0% of their mean surface energy. The records give the forms so found, but a film with no such start may have missed as much."], "members": [{"member": "AlN", "r²SCAN+rVV10": 1.81, "r²SCAN": 1.541, "PBEsol": 1.513, "LDA": 1.71, "one-shot HSE06": 1.489, "HSE06": 1.489}, {"member": "GaN", "r²SCAN+rVV10": 1.399, "r²SCAN": 1.092, "PBEsol": 1.047, "LDA": 1.254, "one-shot HSE06": 1.025, "HSE06": 1.023}, {"member": "ZnO", "r²SCAN+rVV10": 1.083, "r²SCAN": 0.827, "PBEsol": 0.74, "LDA": 0.967, "one-shot HSE06": 0.66, "HSE06": 0.654}, {"member": "MgO", "r²SCAN+rVV10": 1.282, "r²SCAN": 1.097, "PBEsol": 0.998, "LDA": 1.197, "one-shot HSE06": 0.979, "HSE06": 0.976}], "agreement": {"margin": 0.02, "all methods": {"on_each_member's_sign": {"agree": 4, "disagree": 0}, "on_each_pair's_order": {"agree": 5, "disagree": 0, "too_close_to_tell": 1}}, "r²SCAN against r²SCAN+rVV10": {"on_each_member's_sign": {"agree": 4, "disagree": 0}, "on_each_pair's_order": {"agree": 5, "disagree": 0, "too_close_to_tell": 1}, "mean_difference": -0.254, "mean_absolute_difference_as_percent_of_the_mean_size": 18.2, "mean_absolute_difference_in_changes_between_members_as_percent_of_their_mean_size": 16.5}, "PBEsol against r²SCAN+rVV10": {"on_each_member's_sign": {"agree": 4, "disagree": 0}, "on_each_pair's_order": {"agree": 6, "disagree": 0}, "mean_difference": -0.319, "mean_absolute_difference_as_percent_of_the_mean_size": 22.9, "mean_absolute_difference_in_changes_between_members_as_percent_of_their_mean_size": 10.9}, "LDA against r²SCAN+rVV10": {"on_each_member's_sign": {"agree": 4, "disagree": 0}, "on_each_pair's_order": {"agree": 6, "disagree": 0}, "mean_difference": -0.112, "mean_absolute_difference_as_percent_of_the_mean_size": 8.0, "mean_absolute_difference_in_changes_between_members_as_percent_of_their_mean_size": 8.5}, "one-shot HSE06 against r²SCAN+rVV10": {"on_each_member's_sign": {"agree": 4, "disagree": 0}, "on_each_pair's_order": {"agree": 6, "disagree": 0}, "mean_difference": -0.355, "mean_absolute_difference_as_percent_of_the_mean_size": 25.5, "mean_absolute_difference_in_changes_between_members_as_percent_of_their_mean_size": 18.0}, "HSE06 against r²SCAN+rVV10": {"on_each_member's_sign": {"agree": 4, "disagree": 0}, "on_each_pair's_order": {"agree": 6, "disagree": 0}, "mean_difference": -0.358, "mean_absolute_difference_as_percent_of_the_mean_size": 25.7, "mean_absolute_difference_in_changes_between_members_as_percent_of_their_mean_size": 18.5}}}, {"quantity": "the film's energy over the compound's usual crystal, in meV per cation", "methods_and_checks": ["Single points, in VASP unless another code is named, on r²SCAN+rVV10 structures that the learned potential PET-MAD searched, at 0 K with static nuclei. One-shot HSE06 is HSE06's energy and levels on r²SCAN+rVV10's orbitals, without self-consistency. r²SCAN+rVV10's bare surface energies, as means over Wulff shapes, against 17 measured on oxides, nearly all by calorimetry on powders: 28% off on average (our mark is 25%), and 7 are too large in size; the changes between them are 79% off (mark 50%), and 37 of 49 go the right way. This missed our marks. The measurements disagree too: monoclinic ZrO2 has 3.45 J/m² by its heat of solution (Radha et al., 2009), and 1.93 by that of adsorbing water (Drazin and Castro, 2015). r²SCAN+rVV10's shifts of the outer atoms, against 18 from diffraction on TiO2, Al2O3, MgO and ZnO: 64% off on average (our mark is 40%), and 12 are too large in size; 16 of 18 have the right sign. This missed our marks. A search with twice the effort, from another seed, found a lower form, by over 0.02 J/m², in 0 of 40 bare films that keep their phase. The largest gain was 0.00 J/m², or 0% of their mean surface energy. The records give the forms so found, but a film with no such start may have missed as much."], "members": [{"member": "AlN", "r²SCAN+rVV10": 656.1, "r²SCAN": 643.4, "PBEsol": 513.8, "LDA": 534.8, "one-shot HSE06": 616.2, "HSE06": 615.1}, {"member": "GaN", "r²SCAN+rVV10": 1178.4, "r²SCAN": 1171.9, "PBEsol": 1105.6, "LDA": 1151.0, "one-shot HSE06": 1199.2, "HSE06": 1194.9}, {"member": "ZnO", "r²SCAN+rVV10": 393.3, "r²SCAN": 390.6, "PBEsol": 394.0, "LDA": 435.7, "one-shot HSE06": 406.2, "HSE06": 413.5}, {"member": "MgO", "r²SCAN+rVV10": 280.5, "r²SCAN": 240.0, "PBEsol": 218.5, "LDA": 262.0, "one-shot HSE06": 214.3, "HSE06": 213.6}], "agreement": {"margin": 3.0, "all methods": {"on_each_member's_sign": {"agree": 4, "disagree": 0}, "on_each_pair's_order": {"agree": 6, "disagree": 0}}, "r²SCAN against r²SCAN+rVV10": {"on_each_member's_sign": {"agree": 4, "disagree": 0}, "on_each_pair's_order": {"agree": 6, "disagree": 0}, "mean_difference": -15.6, "mean_absolute_difference_as_percent_of_the_mean_size": 2.5, "mean_absolute_difference_in_changes_between_members_as_percent_of_their_mean_size": 4.0}, "PBEsol against r²SCAN+rVV10": {"on_each_member's_sign": {"agree": 4, "disagree": 0}, "on_each_pair's_order": {"agree": 6, "disagree": 0}, "mean_difference": -69.1, "mean_absolute_difference_as_percent_of_the_mean_size": 11.1, "mean_absolute_difference_in_changes_between_members_as_percent_of_their_mean_size": 14.9}, "LDA against r²SCAN+rVV10": {"on_each_member's_sign": {"agree": 4, "disagree": 0}, "on_each_pair's_order": {"agree": 6, "disagree": 0}, "mean_difference": -31.2, "mean_absolute_difference_as_percent_of_the_mean_size": 8.4, "mean_absolute_difference_in_changes_between_members_as_percent_of_their_mean_size": 16.9}, "one-shot HSE06 against r²SCAN+rVV10": {"on_each_member's_sign": {"agree": 4, "disagree": 0}, "on_each_pair's_order": {"agree": 6, "disagree": 0}, "mean_difference": -18.1, "mean_absolute_difference_as_percent_of_the_mean_size": 5.6, "mean_absolute_difference_in_changes_between_members_as_percent_of_their_mean_size": 10.6}, "HSE06 against r²SCAN+rVV10": {"on_each_member's_sign": {"agree": 4, "disagree": 0}, "on_each_pair's_order": {"agree": 6, "disagree": 0}, "mean_difference": -17.8, "mean_absolute_difference_as_percent_of_the_mean_size": 5.8, "mean_absolute_difference_in_changes_between_members_as_percent_of_their_mean_size": 10.8}}}, {"quantity": "the film's gap, in eV", "methods_and_checks": ["Single points, in VASP unless another code is named, on r²SCAN+rVV10 structures that the learned potential PET-MAD searched, at 0 K with static nuclei. One-shot HSE06 is HSE06's energy and levels on r²SCAN+rVV10's orbitals, without self-consistency. The crystals' ionisation energies in HSE06, one-shot or self-consistent, against 9 from photoemission on oxides and GaN: 7% off on average (our mark is 10%), and 3 are too large in size; the changes between them are 71% off (mark 50%), and 24 of 27 go the right way. This missed our marks. A search with twice the effort, from another seed, found a lower form, by over 0.02 J/m², in 0 of 40 bare films that keep their phase. The largest gain was 0.00 J/m², or 0% of their mean surface energy. The records give the forms so found, but a film with no such start may have missed as much. One-shot gaps are wider than self-consistent ones by 10% in TiO2, 32% in CeO2, and within 5% of them in our other compounds that had both."], "members": [{"member": "AlN", "r²SCAN+rVV10": 3.8, "one-shot HSE06": 4.43, "HSE06": 4.36}, {"member": "GaN", "r²SCAN+rVV10": 0.35, "one-shot HSE06": 1.05, "HSE06": 1.08}, {"member": "ZnO", "r²SCAN+rVV10": 1.36, "one-shot HSE06": 2.53, "HSE06": 2.46}, {"member": "MgO", "r²SCAN+rVV10": 4.22, "one-shot HSE06": 5.06, "HSE06": 4.99}], "agreement": {"margin": 0.05, "all methods": {"on_each_member's_sign": {"agree": 4, "disagree": 0}, "on_each_pair's_order": {"agree": 6, "disagree": 0}}, "one-shot HSE06 against r²SCAN+rVV10": {"on_each_member's_sign": {"agree": 4, "disagree": 0}, "on_each_pair's_order": {"agree": 6, "disagree": 0}, "mean_difference": 0.835, "mean_absolute_difference_as_percent_of_the_mean_size": 34.3, "mean_absolute_difference_in_changes_between_members_as_percent_of_their_mean_size": 12.5}, "HSE06 against r²SCAN+rVV10": {"on_each_member's_sign": {"agree": 4, "disagree": 0}, "on_each_pair's_order": {"agree": 6, "disagree": 0}, "mean_difference": 0.79, "mean_absolute_difference_as_percent_of_the_mean_size": 32.5, "mean_absolute_difference_in_changes_between_members_as_percent_of_their_mean_size": 11.8}}}, {"quantity": "the crystal's ionisation energy through the film's faces, as their mean, in eV", "methods_and_checks": ["Single points, in VASP unless another code is named, on r²SCAN+rVV10 structures that the learned potential PET-MAD searched, at 0 K with static nuclei. One-shot HSE06 is HSE06's energy and levels on r²SCAN+rVV10's orbitals, without self-consistency. The crystals' ionisation energies in HSE06, one-shot or self-consistent, against 9 from photoemission on oxides and GaN: 7% off on average (our mark is 10%), and 3 are too large in size; the changes between them are 71% off (mark 50%), and 24 of 27 go the right way. This missed our marks. A search with twice the effort, from another seed, found a lower form, by over 0.02 J/m², in 0 of 40 bare films that keep their phase. The largest gain was 0.00 J/m², or 0% of their mean surface energy. The records give the forms so found, but a film with no such start may have missed as much. One-shot gaps are wider than self-consistent ones by 10% in TiO2, 32% in CeO2, and within 5% of them in our other compounds that had both."], "members": [{"member": "AlN", "r²SCAN+rVV10": 4.83, "one-shot HSE06": 5.39, "HSE06": 5.24}, {"member": "GaN", "r²SCAN+rVV10": 4.88, "one-shot HSE06": 5.35, "HSE06": 5.17}, {"member": "ZnO", "r²SCAN+rVV10": 5.29, "one-shot HSE06": 6.3, "HSE06": 5.93}, {"member": "MgO", "r²SCAN+rVV10": 5.46, "one-shot HSE06": 6.24, "HSE06": 6.07}], "agreement": {"margin": 0.05, "all methods": {"on_each_member's_sign": {"agree": 4, "disagree": 0}, "on_each_pair's_order": {"agree": 4, "disagree": 1, "too_close_to_tell": 1}}, "one-shot HSE06 against r²SCAN+rVV10": {"on_each_member's_sign": {"agree": 4, "disagree": 0}, "on_each_pair's_order": {"agree": 4, "disagree": 1, "too_close_to_tell": 1}, "mean_difference": 0.705, "mean_absolute_difference_as_percent_of_the_mean_size": 13.8, "mean_absolute_difference_in_changes_between_members_as_percent_of_their_mean_size": 80.0}, "HSE06 against r²SCAN+rVV10": {"on_each_member's_sign": {"agree": 4, "disagree": 0}, "on_each_pair's_order": {"agree": 5, "disagree": 0, "too_close_to_tell": 1}, "mean_difference": 0.488, "mean_absolute_difference_as_percent_of_the_mean_size": 9.5, "mean_absolute_difference_in_changes_between_members_as_percent_of_their_mean_size": 54.3}}}, {"quantity": "the mean surface stress, in N/m", "methods_and_checks": ["Single points, in VASP unless another code is named, on r²SCAN+rVV10 structures that the learned potential PET-MAD searched, at 0 K with static nuclei. One-shot HSE06 is HSE06's energy and levels on r²SCAN+rVV10's orbitals, without self-consistency. It hasn't been checked against measurements. A search with twice the effort, from another seed, found a lower form, by over 0.02 J/m², in 0 of 40 bare films that keep their phase. The largest gain was 0.00 J/m², or 0% of their mean surface energy. The records give the forms so found, but a film with no such start may have missed as much."], "members": [{"member": "AlN", "r²SCAN+rVV10": 6.18}, {"member": "GaN", "r²SCAN+rVV10": 4.22}, {"member": "ZnO", "r²SCAN+rVV10": 4.17}, {"member": "MgO", "r²SCAN+rVV10": 3.54}]}]}